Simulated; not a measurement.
{"formula": "Li6Hf2O7", "space_group": "C2/c", "property": "orbital make-up of the electronic states", "method": {"name": "r²SCAN, with Löwdin's projections of the states", "program": "our DFT code", "known_error": "In our tests on 61 crystals, our DFT code and VASP agreed within 0.05 eV on a centre and 1 point on a share nine times in ten, but another choice of orbitals often changes a share by 10 to 60% of itself, and typically moves a centre by 0.1 eV, or by 0.3 for an early metal's d and 0.7 for a metal's p."}, "notes": ["Our DFT code projects the states on free atoms' orbitals, made orthogonal by Löwdin's method, and our own script averages over energy, so counts and shares are approximate.", "A shell's centre is the mean energy of the middle 80% of its filled states, over all its element's atoms, and its marks are the means around their 10% and 90% points. Its count includes its share of the bonds, so a formally empty shell has one too.", "What a shell has below the lowest energy that is counted, as in the 2s bands of N, O and F, is left out, so its count can be short.", "Energies are from the valence-band top, and states are counted down to −12 eV. A shell may have gaps between its marks, so its centre is a mean and needn't be a level. Weight in a distant band can pull a mark far out, and the centre too.", "The shares of the highest filled and the lowest empty state are means over any states that are degenerate with them. Those within 0.3 eV can differ, since a flatter band nearby can outweigh that state.", "These states are calculated without spin–orbit coupling, which would split Hf 5d.", "The remaining notes are on the crystal's structure and ground state.", "The gap in r²SCAN is typically 20 to 30% too narrow, by our tests."], "caution": "Some of these results are doubtful; see the notes after them.", "structure": {"cell": {"a": 10.366, "b": 5.948, "c": 10.122, "beta": 100.31}, "sites": [["Li", "8f", 0.0613, 0.1439, 0.0849], ["Li", "8f", 0.0663, 0.4006, 0.6022], ["Li", "8f", 0.2064, 0.1298, 0.8949], ["Hf", "8f", 0.1835, 0.3782, 0.3647], ["O", "4e", 0, 0.3481, 0.25], ["O", "8f", 0.1217, 0.3776, 0.9782], ["O", "8f", 0.133, 0.1323, 0.5021], ["O", "8f", 0.2486, 0.387, 0.7446]], "relaxed_in": "r²SCAN", "starting_structure": "a calculated one from the Materials Project"}, "values": {"filled_shells": {"Hf 5d": {"electrons_per_atom": 1.8, "centre_eV": -2.95, "lower_mark_eV": -3.7, "upper_mark_eV": -1.5}, "O 2p": {"electrons_per_atom": 5.2, "centre_eV": -1.78, "lower_mark_eV": -3.5, "upper_mark_eV": -0.4}}, "shares_within_0.3_eV_of_the_valence_band_top_percent": {"O 2p": 97, "Hf 5d": 1, "the rest": 2}, "shares_within_0.3_eV_of_the_conduction_band_bottom_percent": {"Hf 5d": 19, "O 2p": 4, "the rest": 76}, "shares_of_the_highest_filled_state_percent": {"O 2p": 97, "Hf 5d": 1, "the rest": 2}, "shares_of_the_lowest_empty_state_percent": {"Hf 5d": 2, "O 2p": 2, "the rest": 96}}, "ground_state": {"method": "r²SCAN", "program": "our DFT code", "energy_above_hull_meV_per_atom": 0, "magnetic_order": "none"}, "notes_on_the_results": {"notes": ["The rest of the states lies in shells that aren't named, such as most elements' outer s, or in no orbital, as between the atoms. At the conduction-band bottom it is so large that the named shells are a poor description. Most metals' empty p shells aren't projected on, so their neighbours' counts and shares take in part of that weight."]}, "run_times": {"this_property": ["Our DFT code, r²SCAN single point with density of states (30 atoms, 75 k-points, 726-point k-mesh for the density of states): 1.7 min on 16 vCPUs (Intel Xeon)."]}}